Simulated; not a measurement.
{"formula": "(NH4)2Fe(C2O4)Cl3·2H2O", "space_group": "P2_1/m", "property": "electric field gradients and quadrupole couplings", "method": {"name": "r²SCAN+U+rVV10 (U = 2.5 eV on Fe)", "program": "dft", "known_error": "In our tests on 74 crystals, none a known magnet or with a U, 83 quadrupole couplings lay typically 10% from the measured ones, but small ones can be far off, and in four salts with nearly degenerate d orbitals Fe's Mössbauer splittings were mostly 1.6 to 3 times too large."}, "notes": ["The gradients are for atoms at rest. Vzz is the tensor's principal value of largest size. A coupling is the size of eQVzz/h, for the isotope's tabulated quadrupole moment Q (Stone, IAEA, INDC(NDS)-0833, 2021). A site's number counts its element's sites in the structure's order.", "The gradients are those of the magnetic state, whose order, uneven filling of the orbitals or slight distortion can give a site a gradient or an asymmetry that the structure's symmetry forbids. Where it makes a site's atoms differ, the largest is given. An NQR line leaves out the hyperfine field of that order, which would split it.", "Our tests had no ²H, and no ¹⁴N in a molecule. Where water or a CH₃, NH₃ or NH₄ group turns, a measured coupling is an average, and can be far smaller.", "The remaining notes are on the crystal's structure and ground state.", "In our tests on oxides, the gap in r²SCAN with a U missed measured ones by 0.5 eV on average, and was about as often too wide as too narrow.", "r²SCAN+U+rVV10 can choose the wrong magnetic order, or give one to a crystal that really has none."], "caution": "Some of these results are doubtful; see the notes after them.", "structure": {"cell": {"a": 8.801, "b": 7.416, "c": 9.122, "beta": 100.65}, "sites": [["N", "2e", 0.1567, 0.25, 0.4097], ["N", "2e", 0.5438, 0.25, 0.0734], ["H", "2e", 0.0662, 0.25, 0.4666], ["H", "2e", 0.2665, 0.25, 0.4789], ["H", "2e", 0.4655, 0.25, 0.6738], ["H", "2e", 0.5472, 0.25, 0.5381], ["H", "2e", 0.4491, 0.25, 0.1233], ["H", "2e", 0.5056, 0.25, 0.9606], ["H", "4f", 0.0654, 0.6407, 0.9009], ["H", "4f", -0.1517, 0.6382, 0.6569], ["H", "4f", 0.3919, 0.6351, 0.8934], ["Fe", "2e", 0.8802, 0.25, 0.8081], ["C", "4f", 0.1944, 0.1457, 0.8165], ["O", "2e", 0.4466, 0.25, 0.5663], ["O", "2e", 0.9439, 0.25, 0.0407], ["O", "4f", 0.062, 0.0718, 0.8133], ["O", "4f", 0.3183, 0.0679, 0.8213], ["Cl", "2e", 0.8355, 0.25, 0.5433], ["Cl", "4f", 0.2856, 0.5125, 0.1769]], "relaxed_in": "r²SCAN+U+rVV10 (U = 2.5 eV on Fe)", "starting_structure": "a measured one from the Crystallography Open Database"}, "values": {"sites": {"N1": {"Vzz_1e21_V_per_m2": -1.43, "asymmetry": 0.04, "isotope": "14N", "quadrupole_coupling_size_MHz": 0.708, "highest_NQR_line_MHz": 0.537}, "N2": {"Vzz_1e21_V_per_m2": -1.19, "asymmetry": 0.82, "isotope": "14N", "quadrupole_coupling_size_MHz": 0.589, "highest_NQR_line_MHz": 0.563}, "H1": {"Vzz_1e21_V_per_m2": 2.96, "asymmetry": 0.0, "isotope": "2H", "quadrupole_coupling_size_MHz": 0.205, "highest_NQR_line_MHz": 0.154}, "H2": {"Vzz_1e21_V_per_m2": 2.12, "asymmetry": 0.04, "isotope": "2H", "quadrupole_coupling_size_MHz": 0.146, "highest_NQR_line_MHz": 0.111}, "H3": {"Vzz_1e21_V_per_m2": 4.28, "asymmetry": 0.14, "isotope": "2H", "quadrupole_coupling_size_MHz": 0.296, "highest_NQR_line_MHz": 0.232}, "H4": {"Vzz_1e21_V_per_m2": 4.2, "asymmetry": 0.14, "isotope": "2H", "quadrupole_coupling_size_MHz": 0.291, "highest_NQR_line_MHz": 0.228}, "H5": {"Vzz_1e21_V_per_m2": 3.28, "asymmetry": 0.02, "isotope": "2H", "quadrupole_coupling_size_MHz": 0.227, "highest_NQR_line_MHz": 0.172}, "H6": {"Vzz_1e21_V_per_m2": 3.22, "asymmetry": 0.02, "isotope": "2H", "quadrupole_coupling_size_MHz": 0.223, "highest_NQR_line_MHz": 0.168}, "H7": {"Vzz_1e21_V_per_m2": 3.33, "asymmetry": 0.14, "isotope": "2H", "quadrupole_coupling_size_MHz": 0.23, "highest_NQR_line_MHz": 0.181}, "H8": {"Vzz_1e21_V_per_m2": 3.16, "asymmetry": 0.01, "isotope": "2H", "quadrupole_coupling_size_MHz": 0.218, "highest_NQR_line_MHz": 0.164}, "H9": {"Vzz_1e21_V_per_m2": 2.53, "asymmetry": 0.01, "isotope": "2H", "quadrupole_coupling_size_MHz": 0.175, "highest_NQR_line_MHz": 0.132}, "Fe": {"Vzz_1e21_V_per_m2": 2.14, "asymmetry": 0.46}, "C": {"Vzz_1e21_V_per_m2": 3.62, "asymmetry": 0.46}, "O1": {"Vzz_1e21_V_per_m2": -16.8, "asymmetry": 0.68, "isotope": "17O", "quadrupole_coupling_size_MHz": 10.4, "highest_NQR_line_MHz": 2.9}, "O2": {"Vzz_1e21_V_per_m2": -14.6, "asymmetry": 0.59, "isotope": "17O", "quadrupole_coupling_size_MHz": 9.02, "highest_NQR_line_MHz": 2.55}, "O3": {"Vzz_1e21_V_per_m2": 9.67, "asymmetry": 0.71, "isotope": "17O", "quadrupole_coupling_size_MHz": 5.99, "highest_NQR_line_MHz": 1.66}, "O4": {"Vzz_1e21_V_per_m2": -13.7, "asymmetry": 0.19, "isotope": "17O", "quadrupole_coupling_size_MHz": 8.51, "highest_NQR_line_MHz": 2.53}, "Cl1": {"Vzz_1e21_V_per_m2": 9.01, "asymmetry": 0.34, "Vzz_axis": "towards a neighbouring Fe", "isotope": "35Cl", "quadrupole_coupling_size_MHz": 17.8, "highest_NQR_line_MHz": 9.06}, "Cl2": {"Vzz_1e21_V_per_m2": 9.71, "asymmetry": 0.28, "Vzz_axis": "along its bonds to Fe and H", "isotope": "35Cl", "quadrupole_coupling_size_MHz": 19.2, "highest_NQR_line_MHz": 9.72}}}, "ground_state": {"method": "r²SCAN+U+rVV10", "program": "dft", "energy_above_hull_meV_per_atom": 59, "magnetic_order": "antiferromagnetic"}, "notes_on_the_results": {"notes": ["By Löwdin's projections, Cl1's p orbital along the axis of Vzz holds 1.79 electrons, and the two across it 1.92 each on average; Cl2's p orbital along the axis of Vzz holds 1.78 electrons, and the two across it 1.92 each on average. These counts move charge from anions to cations, so they compare only between sites with like neighbours, and to about 0.03 electron. In our tests an imbalance of under 0.2 electron followed the gradient poorly.", "Where the asymmetry is near 1, Vzz's sign and axis say little.", "The remaining notes are on the crystal's structure and ground state.", "The crystal's relaxation moved far from the starting structure."]}, "run_times": {"this_property": ["r²SCAN+U+rVV10 single point with electric field gradients (52 atoms, 72 k-points, spin-polarised): 2.2 min on 16 vCPUs (Intel Xeon).", "r²SCAN+U+rVV10 single point (52 atoms, 72 k-points, spin-polarised): 80 s on 16 vCPUs (AMD EPYC).", "Together these used 57 vCPU-minutes."]}}